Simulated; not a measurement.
{"formula": "Sc6MoBi2", "space_group": "P-62m", "property": "electric field gradients and quadrupole couplings", "method": {"name": "r²SCAN", "program": "dft", "known_error": "In our tests on 74 crystals, 83 quadrupole couplings of various elements lay typically 10% from the measured ones, and within 25% four times in five, though small ones can be far off."}, "notes": ["The gradients are for atoms at rest. Vzz is the tensor's principal value of largest size. A coupling is the size of eQVzz/h, for the isotope's tabulated quadrupole moment Q (Stone, IAEA, INDC(NDS)-0833, 2021, and for Bi arXiv:2503.19488). A site's number counts its element's sites in the structure's order. The gradients are calculated with harder PAW data than usual, which can change the gradients at elements other than Bi by about a tenth.", "Spin–orbit coupling is left out, which can move the gradients at and beside Bi. In our tests it moved some heavy elements' by next to nothing, and Bi's in Bi₂Se₃ by over half."], "caution": "Some of these results are doubtful; see the notes after them.", "values": {"sites": {"Sc1": {"Vzz_1e21_V_per_m2": -3.34, "asymmetry": 0.12, "isotope": "45Sc", "quadrupole_coupling_size_MHz": 17.8, "highest_NQR_line_MHz": 3.8}, "Sc2": {"Vzz_1e21_V_per_m2": 0.91, "asymmetry": 0.93, "isotope": "45Sc", "quadrupole_coupling_size_MHz": 4.86, "highest_NQR_line_MHz": 0.944}, "Mo": {"Vzz_1e21_V_per_m2": 12.0, "asymmetry": 0.0, "isotope": "95Mo", "quadrupole_coupling_size_MHz": 6.38, "highest_NQR_line_MHz": 1.91}, "Bi": {"Vzz_1e21_V_per_m2": 0.35, "asymmetry": 0.0, "Vzz_axis": "along c", "isotope": "209Bi", "quadrupole_coupling_size_MHz": 3.57, "highest_NQR_line_MHz": 0.596}}}, "structure": {"cell": {"a": 7.731, "c": 4.12}, "sites": [["Sc", "3f", 0.3913, 0, 0], ["Sc", "3g", 0.7663, 0, 0.5], ["Mo", "1a", 0, 0, 0], ["Bi", "2d", "1/3", "2/3", 0.5]], "relaxed_in": "r²SCAN", "starting_structure": "a guess, made by putting other elements into another crystal's structure, and relaxing or resizing it with learned potentials"}, "ground_state": {"method": "r²SCAN", "program": "dft", "energy_above_hull_meV_per_atom": 0, "magnetic_order": "none"}, "notes_on_the_results": {"notes": ["By Löwdin's projections, Bi's p orbital along the axis of Vzz holds 1.38 electrons, and the two across it 1.38 each on average. These counts move charge from anions to cations, so they compare only between sites with like neighbours, and to about 0.03 electron. In our tests an imbalance of under 0.2 electron followed the gradient poorly.", "At Sc1, Sc2 and Mo, a coarser mesh of k-points may change the gradient by up to a quarter, or by 0.04 × 10²¹ V/m² where it is small.", "Where the asymmetry is near 1, Vzz's sign and axis say little."]}, "run_times": {"this_property": ["r²SCAN single point with electric field gradients (9 atoms, 2,420 k-points, 800 eV cutoff): 65 s on 16 vCPUs (AMD EPYC).", "r²SCAN single point with electric field gradients (9 atoms, 1,296 k-points, 800 eV cutoff): 1.9 min on 4 vCPUs (AMD EPYC).", "r²SCAN single point (9 atoms, 588 k-points): 37 s on 4 vCPUs (AMD EPYC).", "Together these used 27 vCPU-minutes."]}}